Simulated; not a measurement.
{"formula": "Y3BiO7", "space_group": "P-1", "property": "point defect", "of": {"defect": "N on O's site", "site": ["O", "2i", 0.2964, 0.0712, 0.5145]}, "method": {"name": "HSE06 supercell at one k-point, with the atoms held where r²SCAN left them after a search in PBEsol, and corrected for its size", "program": "VASP 6.6.1, with our DFT code for the band gap and the permittivities, and pydefect 0.10.1 for the correction"}, "notes": ["The remaining notes are on the crystal's structure and ground state.", "The gap in r²SCAN is typically 20 to 30% too narrow, by our tests."], "caution": "Some of these results are doubtful; see the notes after them.", "values": {"host_band_gap_eV": 3.05, "stable_charges": [3, 2, 1, 0, -1], "further_charges_may_be_stable": true, "transition_levels": [{"charges": "+3/+2", "above_valence_band_eV": 1.17, "below_conduction_band_eV": 1.88}, {"charges": "+2/+1", "above_valence_band_eV": 1.41, "below_conduction_band_eV": 1.64}, {"charges": "+1/0", "above_valence_band_eV": 2.0, "below_conduction_band_eV": 1.05}, {"charges": "0/-1", "above_valence_band_eV": 2.16, "below_conduction_band_eV": 0.89}]}, "structure": {"cell": {"a": 6.497, "b": 6.488, "c": 7.643, "alpha": 73.1, "beta": 89.69, "gamma": 81.3}, "sites": [["Y", "2i", 0.2651, 0.4768, 0.3869], ["Y", "2i", 0.271, 0.4629, 0.8827], ["Y", "2i", 0.462, 0.9944, 0.2516], ["Bi", "1a", 0, 0, 0], ["Bi", "1b", 0, 0, 0.5], ["O", "2i", 0.0672, 0.6517, 0.6206], ["O", "2i", 0.0741, 0.6708, 0.0366], ["O", "2i", 0.1209, 0.9013, 0.2754], ["O", "2i", 0.2964, 0.0712, 0.5145], ["O", "2i", 0.2996, 0.0759, 0.9517], ["O", "2i", 0.4436, 0.3515, 0.1671], ["O", "2i", 0.4545, 0.3624, 0.6555]], "relaxed_in": "r²SCAN", "starting_structure": "a guess, made by putting other elements into another crystal's structure, and relaxing or resizing it with learned potentials"}, "ground_state": {"method": "r²SCAN", "program": "our DFT code", "energy_above_hull_meV_per_atom": 0, "magnetic_order": "none"}, "notes_on_the_results": {"notes": ["Charges from +3 to −1 were calculated, in a supercell of 66 atoms whose images lie 9.9 Å apart. There, at one mean-value k-point, away from Γ, VASP relaxed 20 defect structures with PBEsol, and then, with r²SCAN, the best at each charge that the defect held. A relaxation stops, often at its first step in the second functional, once it is predicted to gain under 4 meV more in the first or 8 meV in the second, and that gain is counted. One that runs out of steps may have up to 50 meV left. The size correction (after Kumagai and Oba) uses a static permittivity of 15 to 21 by axis. Of three sites it is on the one that is lowest at a charge of −1, by 0.12 and 1.26 eV in PBEsol. Its other charges were started only there, and on another site its levels may differ. Of the seven sites that O has, only three were calculated.", "VASP then ran HSE06 on six of the defect's structures and on the perfect cell, with the atoms held. Those are the states that were stable in r²SCAN or might become so, and the hybrid hasn't tested any other charge. The valence-band top is the perfect cell's highest level, moved by r²SCAN's step from its k-point to the true top, and the gap of 3.0 eV is HSE06's by our DFT code. These values leave out spin–orbit coupling, which widens the ground state's gap by 0.04 eV.", "As the Fermi level rises through the gap, the defect's charge goes from +3 to +2, then +1, then 0, then −1. (+3/+2) lies 1.17 eV above the valence-band top and 1.88 eV below the conduction-band bottom. (+2/+1) lies 1.41 eV above the valence-band top and 1.64 eV below the conduction-band bottom. (+1/0) lies 2.00 eV above the valence-band top and 1.05 eV below the conduction-band bottom. (0/−1) lies 2.16 eV above the valence-band top and 0.89 eV below the conduction-band bottom.", "Counting from the valence-band top, the study from r²SCAN's energies, in the same gap, has (+3/+1) at 1.19 eV; (+1/0) at 2.16 eV; (0/−1) at 2.17 eV. That study's energy at a charge of 0 isn't plain r²SCAN's, whose self-interaction tends to spread a carrier. The trapped electron's energy is taken from its orbital, as calculated in the same structure without that carrier. Not all of that study's levels are settled.", "At a charge of −1, it has 1 O at 1.38 Å, 1 Bi at 2.21 Å and 3 Y at 2.33 to 2.61 Å, where O had 1 Bi at 2.06 Å and 3 Y at 2.29 to 2.50 Å, and lies 0.3 Å off the site, and one O atom has moved 1.2 Å towards the defect's site. At a charge of 0, with one unpaired electron and 57% of the atoms' spin on one N, it has 1 O at 1.39 Å and 2 Y at 2.26 to 2.30 Å, where O had 1 Bi at 2.06 Å and 3 Y at 2.29 to 2.50 Å (of which 1 Y is now 2.82 Å away and 1 Bi is now 2.55 Å away), and lies 0.8 Å off the site. At a charge of +1, it has 1 O at 1.38 Å, 1 Bi at 2.22 Å and 3 Y at 2.35 to 2.59 Å, where O had 1 Bi at 2.06 Å and 3 Y at 2.29 to 2.50 Å, and lies 0.3 Å off the site, and one O atom has moved 1.2 Å towards the defect's site. At a charge of +2, with one unpaired electron and 77% of the atoms' spin on three O and one Bi, it has 2 O at 1.30 Å and 2 Y at 2.52 to 2.61 Å, where O had 1 Bi at 2.06 Å and 3 Y at 2.29 to 2.50 Å (of which 1 Y is now 2.61 Å away and 1 Bi is now 2.73 Å away), and lies 0.9 Å off the site, and 2 O atoms have moved 0.9 to 1.0 Å towards the defect's site. At a charge of +3, it has 2 O at 1.30 Å and 2 Y at 2.46 to 2.68 Å, where O had 1 Bi at 2.06 Å and 3 Y at 2.29 to 2.50 Å (of which 1 Y is now 2.60 Å away and 1 Bi is now 2.90 Å away), and lies 1.0 Å off the site, and one O atom has moved 1.1 Å towards the defect's site.", "At a charge of +2, HSE06 leaves a force of 1.6 eV/Å, net of any in the perfect cell, on an atom, so that state might gain up to some tenths of an eV by relaxing. With self-interaction taken out, the study in r²SCAN traps an electron 0.89 eV from the conduction-band bottom, at a charge of 0. Methods can differ by half an eV or more on such a carrier, even on one structure.", "Not every starting structure settled in the search for a distortion that traps an electron at a charge of +1, so a lower state at a charge of 0 may have been missed.", "No charge more positive than +3 was calculated, though it may reach one, so a level may be missing. Only the nearest neighbours are listed, so longer bonds may be left out.", "The charge 0 is stable by only 0.08 eV, which is within this method's error, so it may not be stable at all. In such a compound of Bi, HSE06's gap may be too wide as well as too narrow, and the levels' depths err with it.", "The remaining notes are on the crystal's structure and ground state.", "Learned potentials relaxed some other structures of this formula and put them higher, and DFT didn't calculate them, so one may still be lower."], "on_the_method": {"known_error": "Only two deep acceptors' levels were checked, which were 0.06 and 0.13 eV deeper than measured."}}, "run_times": {"this_property": ["Our DFT code, r²SCAN single point (22 atoms, 36 k-points): 11 s on 4 vCPUs (AMD EPYC).", "Our DFT code, HSE06 single point with band energies (22 atoms, 36 k-points, bands at 1 k-point): 3.3 min on 16 vCPUs (AMD EPYC).", "Our DFT code, r²SCAN single point with band energies (22 atoms, 75 k-points, bands at 4 k-points): 8 s on 16 vCPUs (AMD EPYC).", "Our DFT code, r²SCAN DFPT Γ-point phonons, permittivity and Born charges with their ground state (22 atoms, 60 k-points, further k-points of its own for the field's response): 93 s on 16 vCPUs (AMD EPYC).", "pydefect, finite-size charge corrections, 32 runs: 1 to 4 s each on 4 vCPUs (AMD EPYC), summing to 73 s.", "Its runs, timed or not, include those on the perfect crystal, and the semilocal search for the defect's structures."]}}